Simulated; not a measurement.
{"formula": "Sr2CaLaO4", "space_group": "P2/m", "property": "plasma frequency and Fermi velocity", "method": {"name": "r²SCAN", "program": "The DFT code and BoltzTraP2 26.3.1", "known_error": "In our tests on 28 metals, its plasma frequencies missed the measured ones by 13% in the median and were mostly too high, most of all in the magnets Fe and FeSn, at 1.7 and 2.6 times the measured."}, "notes": ["BoltzTraP2 interpolated the bands from 410 irreducible k-points. The sums over the Fermi surface are at 300 K, without spin–orbit coupling. The plasma frequency is Drude's, unscreened. All electrons are taken to have one mean free path λ, which isn't calculated. Correlations that make electrons heavier are left out."], "structure": {"cell": {"a": 6.203, "b": 3.579, "c": 6.218, "beta": 109.13}, "sites": [["Sr", "1a", 0, 0, 0], ["Sr", "1e", 0.5, 0.5, 0], ["Ca", "1f", 0, 0.5, 0.5], ["La", "1g", 0.5, 0, 0.5], ["O", "2m", 0.242, 0, 0.7337], ["O", "2n", 0.2464, 0.5, 0.2606]], "relaxed_in": "r²SCAN", "starting_structure": "a calculated one from the Alexandria database"}, "values": {"plasma_frequency_eV": 3.77, "rms_fermi_velocity_1e5_m_per_s": 6.43, "resistivity_times_mean_free_path_1e-16_ohm_m2": 22.4, "lowest_plasma_frequency_eV": 3.52, "highest_plasma_frequency_eV": 3.95, "resistivity_times_mean_free_path_along_best_axis_1e-16_ohm_m2": 20.8, "resistivity_times_mean_free_path_along_worst_axis_1e-16_ohm_m2": 26.0}, "ground_state": {"method": "r²SCAN", "program": "dft", "energy_above_hull_meV_per_atom": 85, "magnetic_order": "none"}, "notes_on_the_results": {"notes": ["The plasma frequency is 3.95 eV along b, 3.83 at 10° from [101] and 3.52 at 10° from [10−1], with a root mean square of 3.77. On their own k-mesh, these sums have 0.21 states per eV and atom at the Fermi level.", "The resistivity times λ is 20.8 × 10⁻¹⁶ Ω m² along b, 21.0 at 5° from [101] and 26.0 at 5° from [10−1], with a harmonic mean of 22.4."]}, "run_times": {"this_property": ["r²SCAN single point with band energies, 3 runs (8 atoms, 336 k-points): from 12 s (bands at 168 k-points) to 12 s (bands at 320 k-points) on 16 vCPUs (Intel Xeon), summing to 36 s.", "BoltzTraP2, band interpolation and Boltzmann transport, 2 runs (8 atoms, 2 bands): 3 s (168 irreducible k-points) and 3 s (410 irreducible k-points) on 4 vCPUs (AMD EPYC).", "Together these used 10 vCPU-minutes."]}}